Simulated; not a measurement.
{"formula": "In7Te", "space_group": "Fm-3m", "property": "phonon spectrum", "method": {"name": "harmonic phonons by finite displacements in r²SCAN", "program": "Our DFT code for the forces and phonopy 4.13 for the interpolation, with our own scripts for the force constants and sums", "known_error": "In our tests of r²SCAN, 11 of 136 crystals with a measured structure had an imaginary mode, and in 7 crystals whose lowest mode was at 20i to 73i cm⁻¹, VASP's lay within 9 cm⁻¹ of it."}, "notes": ["The force constants are from frozen waves at 3 distinct wavevectors, on a superlattice that is at least 13 Å across. The softest waves were calculated again with more k-points.", "The electrons are smeared by 0.15 eV, which weakens any anomaly that comes from the Fermi surface.", "The zone's boundary is listed only where a wave doubles the cell.", "In a metal an imaginary mode can depend on the functional: in our test on a compound without moments, one of about 70i cm⁻¹ in r²SCAN was a real 75 in PBEsol.", "The k-points can move a metal's low modes far: in our tests a denser mesh raised one by half in one metal, and made a large imaginary one real in another.", "The dispersion's lines are in the reciprocal axes of the conventional cell, and run from Γ up to the wave that doubles the primitive cell. A point with * is interpolated, which is least sure for the lowest branches, and can make a real mode imaginary.", "A negative frequency is an imaginary one.", "The values leave out spin–orbit coupling."], "caution": "Some of these results are doubtful; see the notes after them.", "values": {"has_imaginary_modes": true, "most_imaginary_frequency_cm-1": -24, "most_imaginary_at": "Γ", "highest_frequency_cm-1": 105, "optical_frequencies_at_gamma_cm-1": [-24, -24, -24, 14, 14, 17, 17, 17, 33, 33, 33, 44, 44, 44, 84, 84, 84, 101, 101, 101, 105], "frequencies_at_zone_boundary_cm-1": {"L": [8, 8, 11, 11, 18, 18, 31, 31, 35, 35, 49, 49, 55, 55, 55, 56, 58, 67, 71, 71, 87, 89, 89, 93], "X": [17, 19, 22, 22, 24, 24, 37, 37, 46, 48, 53, 55, 55, 59, 59, 63, 71, 71, 75, 75, 77, 77, 80, 82]}, "dispersion_cm-1": {"(ζ, 0, 0)": {"ζ = 0": [-24, -24, -24, 0, 0, 0, 14, 14, 17, 17, 17, 33, 33, 33, 44, 44, 44, 84, 84, 84, 101, 101, 101, 105], "ζ = 1/4*": [-20, -20, -9, 3, 3, 14, 17, 20, 21, 22, 22, 35, 35, 36, 44, 45, 45, 83, 83, 84, 99, 99, 99, 102], "ζ = 1/2*": [-10, -10, 16, 18, 19, 19, 30, 30, 34, 34, 38, 38, 41, 42, 45, 50, 50, 78, 78, 83, 93, 93, 93, 95], "ζ = 3/4*": [12, 12, 17, 19, 31, 31, 33, 33, 46, 46, 46, 47, 47, 52, 58, 58, 59, 73, 73, 81, 85, 85, 85, 86], "ζ = 1": [17, 19, 22, 22, 24, 24, 37, 37, 46, 48, 53, 55, 55, 59, 59, 63, 71, 71, 75, 75, 77, 77, 80, 82]}, "(ζ, ζ, 0)": {"ζ = 0": [-24, -24, -24, 0, 0, 0, 14, 14, 17, 17, 17, 33, 33, 33, 44, 44, 44, 84, 84, 84, 101, 101, 101, 105], "ζ = 1/4*": [-20, -15, 8, 10, 18, 18, 19, 20, 24, 27, 30, 34, 38, 40, 42, 46, 49, 80, 81, 84, 96, 97, 98, 101], "ζ = 1/2*": [7, 14, 20, 21, 25, 28, 31, 34, 35, 36, 43, 45, 47, 48, 51, 53, 66, 71, 73, 80, 83, 88, 90, 92], "ζ = 3/4*": [17, 22, 25, 27, 28, 30, 34, 36, 39, 42, 48, 53, 55, 57, 63, 67, 67, 69, 70, 73, 79, 81, 81, 83], "ζ = 1": [17, 19, 22, 22, 24, 24, 37, 37, 46, 48, 53, 55, 55, 59, 59, 63, 71, 71, 75, 75, 77, 77, 80, 82]}, "(ζ, ζ, ζ)": {"ζ = 0": [-24, -24, -24, 0, 0, 0, 14, 14, 17, 17, 17, 33, 33, 33, 44, 44, 44, 84, 84, 84, 101, 101, 101, 105], "ζ = 1/8*": [-22, -22, -11, 5, 5, 15, 15, 16, 18, 21, 21, 34, 34, 37, 43, 45, 45, 83, 83, 84, 99, 100, 100, 103], "ζ = 1/4*": [-17, -17, 9, 9, 17, 17, 21, 27, 31, 31, 36, 36, 36, 40, 47, 49, 49, 79, 79, 83, 94, 96, 96, 99], "ζ = 3/8*": [-8, -8, 11, 11, 18, 18, 26, 35, 35, 36, 43, 43, 43, 51, 54, 54, 56, 74, 74, 76, 89, 91, 91, 95], "ζ = 1/2": [8, 8, 11, 11, 18, 18, 31, 31, 35, 35, 49, 49, 55, 55, 55, 56, 58, 67, 71, 71, 87, 89, 89, 93]}}, "density_of_states": {"bin_width_cm-1": 10, "percent_of_modes": [2, 9, 13, 16, 13, 10, 8, 10, 12, 5, 0], "percent_imaginary": 2.1}, "mean_frequency_cm-1": null, "zero_point_energy_meV_per_atom": null, "vibrational_entropy_J_per_K_mol_atoms": null, "isochoric_heat_capacity_J_per_K_mol_atoms": null}, "structure": {"cell": {"a": 9.636}, "sites": [["In", "4a", 0, 0, 0], ["In", "24d", 0, 0.25, 0.25], ["Te", "4b", 0.5, 0.5, 0.5]], "relaxed_in": "r²SCAN", "starting_structure": "a calculated one from the Alexandria database"}, "ground_state": {"method": "r²SCAN", "program": "our DFT code", "energy_above_hull_meV_per_atom": 113, "magnetic_order": "none"}, "notes_on_the_results": {"notes": ["There are imaginary modes at 1 of the 3 wavevectors that were calculated. The lowest calculated mode is 24i cm⁻¹ at Γ. It has 62% of its kinetic energy on Te and 38% on In. Te moves furthest. So the crystal, as calculated, would probably distort at 0 K, unless zero-point motion prevents it. Heat can make such a structure stable, which harmonic phonons can't show.", "The sums over the modes don't count as values, since they need every mode to be real. With every imaginary mode, which is 2.1% of all, taken as a real one of the same size, the sums over the zone give a mean frequency of 49 cm⁻¹, a zero-point energy of 9.2 meV per atom, and at 298 K an entropy of 65.0 and a heat capacity of 24.8 J/(K·mol of atoms)."]}, "run_times": {"this_property": ["Our DFT code, r²SCAN single point, 2 runs (8 atoms): 7 s (8×8×8 k-mesh) and 17 s (12×12×12 k-mesh) on 4 vCPUs (AMD EPYC 9R45).", "Our DFT code, r²SCAN single point, 17 runs: from 22 s (8 atoms, 8×8×8 k-mesh) to 2.6 min (16 atoms, 864 k-points) on 16 vCPUs, summing to 21 min.", "Our DFT code, r²SCAN single point, 3 runs (16 atoms): from 4 s (256 k-points) to 9 s (864 k-points) on one H100 GPU, summing to 22 s.", "phonopy, phonon spectrum and thermal properties from given force constants (8 atoms): 2 s on 4 vCPUs (Intel Xeon).", "phonopy, phonon density of states from given force constants (8 atoms): 2 s on 4 vCPUs (Intel Xeon).", "phonopy, phonon dispersion from given force constants (8 atoms): 2 s on 4 vCPUs (Intel Xeon).", "Together these used 5.7 vCPU-hours and 22 s of an H100."]}}